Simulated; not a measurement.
{"formula": "NaBH4", "space_group": "P4_2/nmc", "property": "point defect", "of": {"defect": "Na vacancy"}, "method": {"name": "HSE06 supercell at one k-point, with the atoms held where r²SCAN left them after a search in PBEsol, and corrected for its size", "program": "VASP 6.6.1, with our DFT code for the band gap and the permittivities, and pydefect 0.10.1 for the correction"}, "notes": ["Charges from +1 to −1 were calculated, in a supercell of 96 atoms whose images lie 10.4 Å apart. There, at one mean-value k-point, away from Γ, VASP relaxed seven defect structures with PBEsol, and then, with r²SCAN, the best at each charge that the defect held. A relaxation stops, often at its first step in the second functional, once it is predicted to gain under 4 meV more in the first or 8 meV in the second, and that gain is counted. One that runs out of steps may have up to 50 meV left. The size correction (after Kumagai and Oba) uses a static permittivity of 4.9 to 7.6 by axis.", "Only the nearest neighbours are listed, so longer bonds may be left out.", "The remaining notes are on the crystal's structure and ground state.", "The gap in r²SCAN is typically 20 to 30% too narrow, by our tests."], "caution": "Some of these results are doubtful; see the notes after them.", "values": {"host_band_gap_eV": 7.62, "stable_charges": [1, -1], "transition_levels": [{"charges": "+1/-1", "above_valence_band_eV": 2.79, "below_conduction_band_eV": 4.83}]}, "structure": {"origin_choice": 2, "cell": {"a": 4.294, "c": 5.802}, "sites": [["Na", "2a", 0.75, 0.25, 0.75], ["B", "2b", 0.75, 0.25, 0.25], ["H", "8g", 0.25, 0.5175, 0.6295]], "relaxed_in": "r²SCAN", "starting_structure": "a calculated one from the Materials Project"}, "ground_state": {"method": "r²SCAN", "program": "our DFT code", "energy_above_hull_meV_per_atom": 0, "magnetic_order": "none"}, "notes_on_the_results": {"notes": ["VASP then ran HSE06 on four of the defect's structures and on the perfect cell, with the atoms held. Those are the states that were stable in r²SCAN or might become so, and the hybrid hasn't tested any other charge. The valence-band top is the perfect cell's highest level, moved by r²SCAN's step from its k-point to the true top, and the gap of 7.6 eV is HSE06's by our DFT code.", "As the Fermi level rises through the gap, the defect's charge goes from +1 to −1. (+1/−1) lies 2.79 eV above the valence-band top and 4.83 eV below the conduction-band bottom. It takes more than one electron at once (negative U), and there the charge 0 lies 1.39 eV higher.", "Counting from the valence-band top, the study from r²SCAN's energies, in the same gap, has (+1/−1) at 2.70 eV.", "At a charge of −1, its 12 nearest H (at first 2.42 to 2.53 Å away) move about 0.05 Å outwards, and its 2 nearest B (at first 2.90 Å away) move about 0.1 Å outwards. At a charge of +1, one H atom nearby moves 2.2 Å, into the empty site, and then has 1 H at 0.87 Å, while 5 other H atoms move 1.5 to 2.1 Å.", "HSE06 often makes so wide a gap too narrow, by a few tenths of an eV or, in the widest, by over 2 eV, so levels may lie further from one edge or both than is given, and one just inside the true gap may be missed."], "on_the_method": {"known_error": "This sort of defect wasn't checked systematically, but donors' levels deeper than 0.1 eV were 0.3 eV from measured ones on average, and anion vacancies' 0.5 eV."}}, "run_times": {"this_property": ["Our DFT code, r²SCAN single point, 2 runs (12 atoms): 5 s (96 k-points) and 5 s (360 k-points) on 4 vCPUs (Intel Xeon).", "Our DFT code, HSE06 single point with band energies (12 atoms, 54 k-points, bands at 4 k-points): 10 s on 16 vCPUs (AMD EPYC).", "Our DFT code, r²SCAN single point with band energies (12 atoms, 245 k-points, bands at 4 k-points): 4 s on 4 vCPUs (AMD EPYC).", "Our DFT code, r²SCAN DFPT Γ-point phonons, permittivity and Born charges with their ground state (12 atoms, 96 k-points, further k-points of its own for the field's response): 17 s on 4 vCPUs (Intel Xeon Platinum 8488C).", "pydefect, finite-size charge corrections, 18 runs: 2 to 3 s each on 4 vCPUs, summing to 43 s.", "Its runs, timed or not, include those on the perfect crystal, and the semilocal search for the defect's structures."]}}